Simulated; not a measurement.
{"formula": "InAlO3", "space_group": "R-3", "property": "Raman spectrum", "method": {"name": "harmonic modes at Γ, from force constants, Born charges and Raman tensors by perturbation theory in r²SCAN, with Placzek's formula for a powder's areas at 532 nm and 300 K, off resonance", "program": "The DFT code, with our own scripts for the modes, their symmetries and their areas", "known_error": "In our tests on 40 insulators, half of 110 measured Raman lines were met within 1.4%, and nine in ten within 7%; the line of largest area was the one that is measured strongest in 8 of 10 crystals (whose spectra we took from memory), and no efficiency was set against a measured one."}, "notes": ["Strongest means of largest area. Widths aren't calculated, and a narrow line may stand taller.", "Only a few kinds of bond are examined in naming a mode's motion, so it may also stretch others.", "The remaining notes are on the crystal's structure and ground state.", "The gap in r²SCAN is typically 20 to 30% too narrow, by our tests."], "caution": "The crystal's structure or ground state is in some doubt; see the notes after the results.", "structure": {"cell": {"a": 5.095, "c": 14.016}, "sites": [["In", "6c", 0, 0, 0.1362], ["Al", "6c", 0, 0, 0.3457], ["O", "18f", 0.0175, 0.3839, 0.9243]], "relaxed_in": "r²SCAN", "starting_structure": "a calculated one from the Open Quantum Materials Database"}, "values": {"lines_allowed_by_symmetry": 10, "strongest_line_cm-1": 693, "strongest_line_percent_of_area": 55, "strongest_line_efficiency_1e-9_per_cm_per_sr": 140, "total_efficiency_1e-9_per_cm_per_sr": 250, "lines": [{"frequency_cm-1": 148, "symmetry": "Ag", "area_percent_of_strongest": 21, "kinetic_energy_and_motion": "In 97%"}, {"frequency_cm-1": 204, "symmetry": "Eg", "area_percent_of_strongest": "<1", "kinetic_energy_and_motion": "In 94%"}, {"frequency_cm-1": 319, "symmetry": "Eg", "area_percent_of_strongest": 7, "kinetic_energy_and_motion": "O 98%"}, {"frequency_cm-1": 344, "symmetry": "Ag", "area_percent_of_strongest": "<1", "kinetic_energy_and_motion": "Al 96%"}, {"frequency_cm-1": 392, "symmetry": "Eg", "area_percent_of_strongest": 8, "kinetic_energy_and_motion": "O 81%, Al 19%; stretches Al–O"}, {"frequency_cm-1": 444, "symmetry": "Ag", "area_percent_of_strongest": 15, "kinetic_energy_and_motion": "O 99%"}, {"frequency_cm-1": 469, "symmetry": "Eg", "area_percent_of_strongest": 5, "kinetic_energy_and_motion": "Al 80%, O 18%; stretches Al–O"}, {"frequency_cm-1": 565, "symmetry": "Ag", "area_percent_of_strongest": 2, "kinetic_energy_and_motion": "O 98%; stretches Al–O"}, {"frequency_cm-1": 680, "symmetry": "Eg", "area_percent_of_strongest": 25, "kinetic_energy_and_motion": "O 98%; stretches Al–O"}, {"frequency_cm-1": 693, "symmetry": "Ag", "area_percent_of_strongest": 100, "kinetic_energy_and_motion": "O 99%"}], "optical_modes_by_where_symmetry_allows_them": {"Raman": "5Ag + 5Eg", "infrared": "4Au + 4Eu"}, "mean_electronic_permittivity": 3.78}, "ground_state": {"method": "r²SCAN", "program": "dft", "energy_above_hull_meV_per_atom": 60, "magnetic_order": "none"}, "notes_on_the_results": {"notes": ["In the vibration at 693 cm⁻¹, with the largest move of an atom taken as 0.1 Å, the first-order changes of length include +0.05 to +0.08 Å for Al–O (1.89 to 1.97 Å long, and changing most at 1.89) and −0.09 to −0.05 Å for In–O (2.09 to 2.29 Å long, and changing most at 2.09).", "A separate calculation of its harmonic spectrum, by frozen waves, found no imaginary mode at its own wavevectors.", "The remaining notes are on the crystal's structure and ground state.", "Another structure of this formula, one from the Materials Project in space group P6_3/mmc, lies 28 meV per atom below the crystal."]}, "run_times": {"this_property": ["r²SCAN DFPT Γ-point phonons, permittivity and Born charges with their ground state (10 atoms, 98 k-points, further k-points of its own for the field's response): 14 s on 16 vCPUs (Intel Xeon).", "r²SCAN DFPT Raman tensors and χ⁽²⁾ with their ground state (10 atoms, 3×3×3 k-mesh, 6×6×6 k-mesh for the density and further k-points of its own for the field's response): 38 s on 16 vCPUs (Intel Xeon).", "Together these used 14 vCPU-minutes."]}}